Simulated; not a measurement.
{"film": "amorphous In–Ga–Zn oxide (In:Ga:Zn = 1:2:1)", "defect": "an added O₂ molecule", "series": "O₂ molecules in amorphous In–Ga–Zn oxide (In:Ga:Zn = 1:2:1), from site to site", "method": "Plane-wave PAW DFT in our DFT code, at the one k-point (¼, ¼, ¼) and at the film's own fixed lattice. r²SCAN found the structures, with the middle of a smooth cutoff at 330 eV in the searches and then at 540 eV. HSE06, DD-PBE0 and HISS are single points at those structures, at 510 eV. DD-PBE0 has 1/ε∞ = 0.287 of exact exchange, by the film's calculated ε∞, and HISS is a double range-separated hybrid. An even number of electrons was relaxed without spin, and then tested for a lower magnetic state in r²SCAN, but not in the hybrids. \"HSE06, relaxed\" is no single point, but has each structure converged again in HSE06. At each charge DFT relaxed starting structures about the site. Where a first round of those gave a form of the wanted sort, with an even number of electrons, a learned potential proposed more. The lowest form of that sort was taken, which needn't be the lowest in the cell. Where hops were searched, it then settled, step by step, into any lower minimum that it reaches with its charge kept, either over less than 0.2 eV or, if that minimum is no hop away, by a way no higher than its lowest hop. The film wasn't annealed about it. The two added O stay bonded: as a molecule at 0, a superoxide at −1 and a peroxide at −2. Unlike other even forms, the molecule was relaxed with spin, as a triplet, and has to keep at least 1.4 of its spin of 2 on its own atoms. Two separate added O may lie lower, and so may the charge −4, as two oxide ions. The first starts lay within about 3.5 Å of the chosen O, and were followed wherever they relaxed to. No dispersion correction was added, which would lower a molecule's energy in the film. Its turning and rattling are treated as harmonic vibrations, which is crude in a wide void. A formation energy has the Fermi level at the same method's conduction edge, counts O from ½O₂ at rest, and has Kumagai and Oba's correction for a charge's images. A level (q/q′) is the Fermi level at which those charges' lowest forms tie. Unless they say otherwise, levels are counted from the same method's conduction edge in the perfect cell, with its atoms at rest, so a positive one is in the band. The valence edge is that cell's highest filled level, and a level under it means that the holes would rather be in the band. Two charges' forms may lie at different places, and what is calculated from both then includes the energy of that move. The edges are from a 2×2×2 mesh through Γ. Electrons that spread over more than a quarter of the atoms are the band's, and give no value. Atoms' charges and spins, lengths and harmonic wavenumbers are r²SCAN's, the last with all but the defect's own atoms held. A free energy adds the ideal gases, those atoms' modes and an O₂'s spin states, less the chosen O's three modes for each O of the film that those atoms include or replace, and no other change in the film's vibrations or edges. To see whether the glass itself had relaxed, each of r²SCAN's forms was undone and relaxed, which can miss a gain. A form one hop away wasn't, and may include one. It's the end of a hop that was recorded, and others may end lower. In, Ga and Zn count as bonded to O, F or N within 2.65, 2.35 and 2.5 Å, and to Cl within 0.35 more. Two anions are bonded within 2.1 Å, or 2.3 with Cl. A metal's count of O leaves out an added O₂. Its bond to O is broken or made if it passes that length by 0.15 Å on both sides. Coordinates are in Å from the middle of the defect's anions, or from the O that has most of a lone hole, as are a form's distances to the chosen site and to other forms. The film's change leaves out any atom that is added or taken out, with its bonds.", "film's_making": "The film is modelled by 8 cubic, periodic and stoichiometric cells of 171 atoms, with no surface and no hydrogen of their own. A learned potential cooled each from a melt, at 10 K/ps from 1,900 to 700 K, at no pressure. r²SCAN relaxed the cells to zero pressure, though a cube keeps a shear stress of about 1 GPa, and aged them: it put a vacancy (neutral, and +2) or a proton at each O, or a hydride beside each metal atom, relaxed, undid that and relaxed again, and kept any form that was over 0.04 eV lower with no O–O or metal–metal bond. A wider search can still find lower ones. A sputtered or ALD film isn't made so, and its structure may differ.", "known_errors": "At 30 sites of ten such defects in three compositions, r²SCAN's search was repeated with up to twice the starts and other random shakes. Of their 55 forms, 51 kept their energy within 0.05 eV. The other four differed by 0.3 to 0.5 eV (20 to 35% of r²SCAN's mean gap), two each way, so a search can miss a lower form. In cells four times as large, relaxed again in r²SCAN at the lower cutoff and with no new search, 55 formation energies moved by 0.13 eV, and 39 levels by 0.12 (root mean squares; both about 9% of that gap). Those of charged added O, of two holes and of two trapped electrons moved by up to 0.5. At the same structures, 16 r²SCAN levels differed in VASP by 0.04 eV, and 47 formation energies by 0.08 (root mean squares; 3 and 6% of that gap). From each method's conduction edge, 27 two-electron levels of added O, and of N, F or Cl in an O's place, lay on average 0.60 eV higher in r²SCAN than in the RPA with G₀W₀'s edge, and 0.42 higher in HSE06 (20 and 14% of G₀W₀'s gap). DD-PBE0's and HISS's differed from the RPA's by 2 and 4% of it (root mean squares).", "lab_check": "No energy or level of this defect in an amorphous film was compared with a measurement, so those and their trends with composition are unchecked. We found no sound measured energy of a peroxide of In, Ga or Zn. In crystals, the enthalpies of making Li₂O₂, SrO₂ and BaO₂ from their metals' oxides and O₂ were compared with measured ones, at 298 K and with r²SCAN's harmonic modes. HSE06's were too high by 0.29 eV for each added O (a root mean square; 49% of their size), which misses our bar of 0.2 eV, DD-PBE0's by 49%, HISS's by 41% and r²SCAN's by 27%. HSE06's changes between metals were off by 17% of the measured changes, within our bar of 50%. HSE06's gap of amorphous InGaZnO₄ is 21% under measured ones, and DD-PBE0's and HISS's are 8 to 9% over.", "cell": {"atoms": "In18 Ga36 Zn18 O99", "side_Å": 12.83, "film's_density_g/cm³": 5.66}, "site": "cell 3, site 139, an O that was chosen beside its cell's widest void", "cell's_gap_eV": {"r²SCAN": 1.67, "HSE06": 2.81, "DD-PBE0": 3.88, "HISS": 3.77, "HSE06, relaxed": 2.84}, "calculated_static_permittivity_in_the_correction": 12.2, "charges": [{"charge": "0", "starting_structures": "28", "it_is": "a triplet O₂ molecule", "bonds": ["O–O at 1.218 Å"], "its_anions": [{"atom": "O", "its_metals_(and_how_many_O_each_has)": "In at 2.61 Å (5 O)", "Bader_charge_e": -0.13, "spin": 0.83}, {"atom": "O", "its_metals_(and_how_many_O_each_has)": "Zn at 2.31 Å (4 O)", "Bader_charge_e": -0.07, "spin": 0.89}], "from_the_chosen_site_Å": 2.6, "film's_change": {"furthest_move": "O by 1.00 Å", "move_over_0.5_Å": "3 O, 1 Zn and 1 Ga", "bonds_broken": "3 In–O and 1 Zn–O", "bonds_made": "3 Ga–O and 1 Zn–O"}, "atoms_within_3.5_Å_xyz": "O -0.44 -0.40 0.12; O 0.44 0.40 -0.12; Zn 2.14 0.32 1.45; O 2.20 -1.56 -0.22; O -0.93 2.16 -1.37; Ga -0.11 1.15 -2.66; O -2.29 -0.85 -1.63; O 0.35 -0.59 -2.86; O 1.32 -1.28 2.30; O -1.52 0.22 2.53; O 1.08 1.84 2.09; In -0.72 -1.82 2.29; In -2.72 1.17 -1.03; In 1.74 -1.97 -2.25; O 0.16 -3.30 1.03; Ga -0.33 1.48 3.15", "its_own_atoms'_wavenumbers_cm⁻¹": [1473, 273, 237, 151, 128, 87], "formation_energy_eV": {"r²SCAN": 0.99, "HSE06": 1.46, "DD-PBE0": 1.42, "HISS": 1.38, "HSE06, relaxed": 1.43}, "to_add_for_a_free_energy_eV": {"against": "0.2 bar of O₂", "100 °C": 0.64}}, {"charge": "−1", "starting_structures": "15", "it_is": "a superoxide ion", "bonds": ["O–O at 1.323 Å"], "its_anions": [{"atom": "O", "its_metals_(and_how_many_O_each_has)": "In at 2.53 Å (5 O), In at 2.54 Å (5 O)", "Bader_charge_e": -0.4, "spin": 0.46}, {"atom": "O", "its_metals_(and_how_many_O_each_has)": "Zn at 2.07 Å (4 O), Ga at 2.19 Å (4 O)", "Bader_charge_e": -0.42, "spin": 0.44}], "from_the_chosen_site_Å": 2.45, "film's_change": {"furthest_move": "O by 1.00 Å", "move_over_0.5_Å": "4 O and 1 Ga", "bonds_broken": "3 In–O and 1 Zn–O", "bonds_made": "3 Ga–O"}, "its_own_atoms'_wavenumbers_cm⁻¹": [1178, 425, 284, 255, 209, 160], "highest_filled_Kohn–Sham_level,_where_it's_over_the_valence_edge_and_lies_at_the_defect,_from_the_conduction_edge_eV": {"r²SCAN": -1.1, "HSE06": -2.31, "DD-PBE0": -3.4, "HISS": -3.37, "HSE06, relaxed": -2.2}, "formation_energy_eV": {"r²SCAN": 0.17, "HSE06": 0.33, "DD-PBE0": -0.17, "HISS": -0.25, "HSE06, relaxed": 0.28}, "of_which_the_images'_correction_in_r²SCAN_eV": 0.1, "to_add_for_a_free_energy_eV": {"against": "0.2 bar of O₂", "100 °C": 0.71}}, {"charge": "−2", "starting_structures": "40", "it_is": "a peroxide ion", "bonds": ["O–O at 1.475 Å"], "its_anions": [{"atom": "O", "its_metals_(and_how_many_O_each_has)": "Ga at 2.11 Å (4 O), Zn at 2.30 Å (4 O), In at 2.37 Å (6 O)", "Bader_charge_e": -0.71}, {"atom": "O", "its_metals_(and_how_many_O_each_has)": "Ga at 2.03 Å (5 O), In at 2.26 Å (5 O)", "Bader_charge_e": -0.73}], "from_the_chosen_site_Å": 1.86, "film's_change": {"furthest_move": "O by 0.83 Å", "move_over_0.5_Å": "1 O", "bonds_made": "1 In–O"}, "its_own_atoms'_wavenumbers_cm⁻¹": [860, 465, 410, 351, 299, 249], "highest_filled_Kohn–Sham_level,_where_it's_over_the_valence_edge_and_lies_at_the_defect,_from_the_conduction_edge_eV": {"r²SCAN": -0.85, "HSE06": -1.97, "DD-PBE0": -3.04, "HISS": -2.96, "HSE06, relaxed": -2.0}, "formation_energy_eV": {"r²SCAN": 0.08, "HSE06": 0.12, "DD-PBE0": -0.8, "HISS": -0.84, "HSE06, relaxed": 0.01}, "of_which_the_images'_correction_in_r²SCAN_eV": 0.47, "to_add_for_a_free_energy_eV": {"against": "0.2 bar of O₂", "100 °C": 0.77}}], "between_the_charges'_forms_in_r²SCAN_Å": {"0 and −1": 0.3, "0 and −2": 0.9, "−1 and −2": 0.8}, "levels_from_the_conduction_edge_eV": {"(0/−2)": {"r²SCAN": -0.46, "HSE06": -0.67, "DD-PBE0": -1.11, "HISS": -1.11, "HSE06, relaxed": -0.71}, "(0/−1)": {"r²SCAN": -0.83, "HSE06": -1.14, "DD-PBE0": -1.6, "HISS": -1.63, "HSE06, relaxed": -1.16}, "(−1/−2)": {"r²SCAN": -0.09, "HSE06": -0.2, "DD-PBE0": -0.63, "HISS": -0.59, "HSE06, relaxed": -0.26}}, "correlation_energy_U,_the_second_electron's_level_less_the_first's_eV": {"r²SCAN": 0.74, "HSE06": 0.93, "DD-PBE0": 0.97, "HISS": 1.05, "HSE06, relaxed": 0.89}, "stablest_of_these_charges_at_the_conduction_edge,_before_any_hop": {"r²SCAN": "−2", "HSE06": "−2", "DD-PBE0": "−2", "HISS": "−2", "HSE06, relaxed": "−2"}, "those_methods_agree_on_it": true, "notes": ["At charge 0, this is the form into which it settled while its hops were searched, 0.17 eV under the first search's lowest in r²SCAN.", "At charge 0, the film doesn't go back once the defect is undone, but in r²SCAN stays 0.19 eV over where it began.", "At charge −1, the film doesn't go back once the defect is undone, but in r²SCAN stays 0.19 eV over where it began."], "note_on_the_runs": "A run of rough relaxations has up to four, with the time of all and the steps of the longest.", "run_times": ["rough r²SCAN relaxations of a search, in our DFT code, 8 runs (171 to 173 atoms): 50 to 2,070 s each on 8 vCPUs (AMD EPYC, Intel Xeon).", "rough r²SCAN relaxations of a search, in our DFT code, 36 runs (171 to 173 atoms): 69 to 1,835 s each on 4 vCPUs (AMD EPYC, AMD EPYC 9755, Intel Xeon).", "relaxations with a learned potential, and not DFT, 2 runs (173 atoms): 6 to 7 s each on one shared H100.", "r²SCAN relaxation and single point, in our DFT code, 2 runs (173 atoms): 462 to 572 s each on 16 vCPUs (AMD EPYC, Intel Xeon).", "single points in HSE06, DD-PBE0, HISS, with the search for lower states, in our DFT code, 5 runs (173 atoms): 65 to 267 s each on one H100.", "HSE06 relaxation and single point, in our DFT code, 5 runs (173 atoms): 42 to 75 s each on one H100.", "r²SCAN force constants by finite differences, in our DFT code, 6 runs (171 to 173 atoms): 378 to 1,691 s each on 8 vCPUs (AMD EPYC, Intel Xeon).", "r²SCAN relaxation and single point, in our DFT code, 5 runs (171 to 173 atoms): 265 to 470 s each on 8 vCPUs (AMD EPYC, AMD EPYC 9755, Intel Xeon).", "the molecule O₂ in each method, in our DFT code (2 atoms): 88 s on one H200.", "r²SCAN relaxation and single point, in our DFT code (171 atoms): 15 s on one H200.", "single points in HSE06, DD-PBE0, HISS, with the search for lower states, in our DFT code (171 atoms): 42 s on one H200.", "HSE06 relaxation and single point, in our DFT code (171 atoms): 29 s on one H200.", "single points in r²SCAN, HSE06, DD-PBE0, HISS, with the search for lower states, in our DFT code (171 atoms): 118 s on one H200.", "single points in HSE06, with the search for lower states, in our DFT code (171 atoms): 37 s on one H200."]}